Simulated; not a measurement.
{"material": "amorphous SiO₂/largely crystalline HfO₂ with an oxide layer of 50% Ac and 50% Ge", "family": "dipole layers between amorphous silica and largely crystalline hafnia", "design": {"dopant": "Ge", "codopant": "Ac", "share": 50}, "added_cations_1e14_per_cm2": {"Ac": 3.63, "Ge": 3.63}, "method": "Learned potentials made this structure. NEP89 quenched the two films, and PET-MAD relaxed them, and then, with every mass set to 25 u, melted the middle of the stack at 5000 K, held it at 3200 K for 4.5 ps, cooled it to 1400 K in 9 ps and then to 100 K, and relaxed it. r²SCAN at 500 eV (PAW, Γ point, dipole correction) then relaxed it for up to 12 steps, towards 0.12 eV/Å. Atoms tagged 0 stayed where the potentials put them, and those tagged 2 moved as one body. The undoped stacks' and crystalline oxides' values were calculated beforehand in the DFT code, with the same PAW files. A threshold shift is the vacuum step of a blank, which is the same stack with a layer of HfO₂, less this stack's.", "check_against_measurements": "This method missed its check: for six elements, differences between mean shifts were 0.32 V off, where 0.25 was allowed and predicting no change gives 0.44. That supports a large change's direction, and not its size. The other quantities are unchecked. No measured shift was compared for Ac. No measured shift was compared for Ge.", "limits": "There is no silicon channel, gate metal or fixed charge, and the layer was put at the interface by hand. The potentials have no explicit long-range electrostatics. PET-MAD's energies favour large dipoles more than r²SCAN's do, so it probably exaggerates differences between layers. The slab's free faces can set its gap. The melt's height is fixed by an assumed volume for each oxide, which the added thickness mostly repeats.", "note": "This is one small glass. Its step scatters from glass to glass by 0.6 to 1.2 V, depending on the layer, so only the mean of many is a prediction. A state's shares are as the DFT code divides it among the atoms, and another division would give other shares.", "zero_of_the_shifts": "The blank only adds HfO₂ to HfO₂, which should shift nothing, yet its vacuum step lies 0.26 ± 0.05 V from that of the stack with no layer, for an unknown cause. So the zero of these shifts is unsure by about that much, and those from the blank were mostly more negative than the measured ones.", "threshold_shift_of_all_cells_V": {"mean": -0.442, "standard_error": 0.082, "cells": 124, "mean_from_the_stack_with_no_layer": -0.177}, "r2SCAN": {"vacuum_step_hafnia_less_silica_eV": -1.734, "slab_gap_eV": 4.128, "highest_filled_state_shares": {"O": 0.95, "Si": 0.04, "Hf": 0.0, "Ac": 0.01, "Ge": 0.0}, "lowest_empty_state_shares": {"O": 0.39, "Si": 0.0, "Hf": 0.6, "Ac": 0.0, "Ge": 0.0}, "threshold_shift_V": 0.126, "largest_force_left_eV_per_angstrom": 1.026, "dopants": {"Ac": {"effective_coordination_number": 6.04, "oxygen_bond_angstrom": 2.581, "share_of_its_oxygens_on_Si": 0.42, "share_of_its_oxygens_on_Hf": 0.32}, "Ge": {"effective_coordination_number": 3.92, "oxygen_bond_angstrom": 1.755, "share_of_its_oxygens_on_Si": 0.19, "share_of_its_oxygens_on_Hf": 0.56}}, "Si_O_Si_bridges": 44, "oxygens_on_one_Si": 8, "O_O_bonds": 0}, "structure_from_the_learned_potentials": {"cell_angstrom": [10.5, 10.5, 29.0], "elements": "O O O Si O Si O Si O O O Si Si O Si O Si O O Si O O O Si Si O O O Si Si O Si O Si O Si O Si O Si O O Si O Si O O O O Si O O O O O O O O O O Si O Si O Si O O O O O Si O Hf Hf O Hf O O O O O O Hf O Hf Hf O Hf O Hf O O O O O Hf Hf Hf O O Hf O Hf O O O O Hf Hf O O O Hf O O O Hf O O Hf O O O Hf O O O O O O Hf O Hf O O O Hf O O Hf O O Hf O O O Ac Ac O O Ge O O O O Ge Ge Ac Ac O O O O O O Ge", "tags": "1110100110100011111010010000001110010101011001001011010100111100100011102221121221221211112211121112121211212121221211222122212121112122121212211111111111111111111111", "positions_angstrom": [[2.509, 5.624, 9.619], [4.051, 1.567, 11.667], [4.618, 0.246, 9.575], [3.048, 6.274, 8.232], [5.564, 5.641, 9.302], [3.704, 4.766, 5.767], [3.866, 1.414, 7.278], [5.191, 0.573, 11.044], [0.132, 9.044, 11.941], [5.513, 8.206, 5.152], [6.919, 5.446, 11.497], [8.765, 9.824, 6.085], [5.03, 0.634, 8.094], [2.208, 0.648, 5.329], [1.719, 9.181, 11.382], [5.414, 9.694, 11.816], [5.611, 7.143, 8.76], [8.084, 8.842, 11.383], [8.571, 1.712, 9.577], [8.962, 6.721, 6.276], [3.023, 5.953, 14.592], [8.94, 5.704, 7.556], [10.147, 10.12, 5.241], [2.202, 6.276, 11.072], [7.987, 1.631, 8.072], [7.657, 6.452, 5.306], [0.04, 3.918, 8.713], [5.44, 9.821, 7.203], [5.764, 9.775, 5.596], [8.961, 4.293, 8.353], [2.558, 9.674, 12.639], [6.482, 8.543, 11.43], [0.769, 1.537, 8.756], [3.611, 1.467, 5.677], [2.461, 5.691, 5.164], [6.778, 6.084, 12.952], [8.666, 0.412, 7.275], [8.154, 1.764, 11.146], [1.766, 6.825, 7.411], [0.773, 10.43, 8.851], [6.324, 6.992, 7.35], [7.838, 4.328, 9.523], [3.796, 3.105, 11.054], [6.371, 1.542, 8.145], [6.106, 6.777, 5.744], [9.156, 0.625, 11.766], [8.414, 3.063, 7.423], [5.112, 5.533, 5.341], [1.799, 10.233, 10.135], [1.471, 6.856, 5.802], [6.221, 8.093, 9.896], [9.905, 9.742, 9.507], [4.819, 0.511, 5.001], [1.026, 5.683, 11.972], [8.879, 8.308, 6.681], [5.264, 3.558, 10.561], [3.632, 4.993, 7.388], [3.628, 3.132, 5.355], [1.984, 7.806, 10.652], [0.479, 2.773, 11.25], [9.411, 9.695, 11.061], [6.246, 7.588, 12.695], [1.202, 9.896, 5.747], [1.726, 8.403, 5.268], [6.42, 4.668, 10.215], [1.096, 9.805, 7.352], [4.09, 7.516, 8.431], [7.354, 10.024, 5.268], [6.62, 1.254, 11.102], [2.616, 3.031, 9.95], [0.935, 2.871, 9.7], [10.402, 6.494, 5.534], [4.221, 9.361, 23.565], [9.478, 9.356, 23.578], [5.368, 0.608, 23.999], [3.282, 9.411, 19.84], [1.982, 4.16, 20.355], [0.442, 2.356, 22.181], [2.47, 6.089, 18.089], [5.693, 5.86, 22.18], [5.364, 4.111, 23.995], [4.458, 7.793, 19.863], [4.217, 5.858, 23.565], [8.224, 2.356, 21.994], [5.793, 0.645, 18.681], [1.559, 0.608, 22.463], [4.312, 0.724, 20.033], [0.897, 7.501, 18.304], [8.704, 10.016, 14.949], [8.464, 5.548, 19.937], [0.444, 9.358, 22.182], [8.219, 5.86, 21.994], [9.517, 0.8, 19.808], [9.698, 6.399, 18.468], [4.706, 2.104, 17.608], [1.554, 7.607, 22.459], [5.89, 3.935, 18.207], [2.951, 2.45, 19.913], [5.317, 4.424, 16.412], [2.928, 0.613, 23.938], [0.553, 0.353, 18.608], [0.121, 7.603, 23.993], [3.44, 5.85, 19.857], [5.363, 7.609, 23.996], [4.346, 3.864, 19.59], [7.116, 2.232, 18.365], [8.182, 0.609, 23.956], [5.73, 7.834, 18.026], [4.218, 2.358, 23.567], [1.75, 0.594, 20.339], [2.967, 5.855, 21.976], [7.026, 9.541, 18.36], [1.555, 4.106, 22.46], [2.973, 9.369, 21.978], [3.145, 1.102, 15.398], [5.699, 9.361, 22.186], [8.376, 2.427, 19.951], [9.604, 3.95, 20.004], [2.924, 4.11, 23.934], [9.476, 2.354, 23.577], [0.439, 5.855, 22.177], [7.509, 7.536, 20.174], [8.178, 7.609, 23.951], [6.809, 4.109, 22.476], [0.121, 4.105, 23.995], [4.53, 7.48, 16.444], [2.971, 2.356, 21.977], [8.218, 3.076, 12.008], [2.925, 7.61, 23.928], [7.032, 0.589, 20.389], [8.323, 9.408, 19.866], [1.997, 9.377, 18.226], [9.473, 5.854, 23.576], [8.247, 6.127, 13.563], [8.178, 4.108, 23.95], [8.228, 9.366, 21.995], [3.733, 5.55, 16.458], [0.125, 0.605, 23.998], [7.415, 7.335, 16.898], [6.813, 0.61, 22.48], [10.189, 0.945, 16.957], [5.698, 2.358, 22.187], [6.808, 7.609, 22.477], [0.948, 7.854, 16.345], [4.549, 9.627, 17.985], [1.868, 7.562, 20.225], [9.771, 8.001, 14.472], [9.881, 4.239, 13.035], [0.865, 10.153, 14.685], [2.109, 1.806, 18.106], [3.165, 2.245, 16.707], [3.34, 3.768, 12.519], [9.614, 5.76, 15.702], [10.303, 2.136, 14.332], [2.668, 3.796, 16.196], [9.969, 0.657, 15.249], [8.586, 6.064, 17.009], [1.889, 1.398, 13.203], [2.895, 9.17, 15.805], [6.998, 4.13, 20.335], [3.664, 6.328, 11.838], [5.126, 5.898, 18.515], [5.585, 5.274, 13.718], [7.744, 4.892, 18.036], [10.056, 9.009, 18.914], [3.899, 5.346, 13.236]]}, "structure_after_r2SCAN": {"cell_angstrom": [10.5, 10.5, 29.0], "elements": "O O O Si O Si O Si O O O Si Si O Si O Si O O Si O O O Si Si O O O Si Si O Si O Si O Si O Si O Si O O Si O Si O O O O Si O O O O O O O O O O Si O Si O Si O O O O O Si O Hf Hf O Hf O O O O O O Hf O Hf Hf O Hf O Hf O O O O O Hf Hf Hf O O Hf O Hf O O O O Hf Hf O O O Hf O O O Hf O O Hf O O O Hf O O O O O O Hf O Hf O O O Hf O O Hf O O Hf O O O Ac Ac O O Ge O O O O Ge Ge Ac Ac O O O O O O Ge", "tags": "1110100110100011111010010000001110010101011001001011010100111100100011102221121221221211112211121112121211212121221211222122212121112122121212211111111111111111111111", "positions_angstrom": [[2.532, 5.622, 9.617], [4.022, 1.522, 11.567], [4.618, 0.152, 9.545], [3.048, 6.274, 8.232], [5.554, 5.613, 9.293], [3.704, 4.766, 5.767], [3.866, 1.414, 7.278], [5.159, 0.486, 11.024], [0.1, 9.061, 11.943], [5.513, 8.206, 5.152], [6.771, 5.348, 11.519], [8.765, 9.824, 6.085], [5.03, 0.634, 8.094], [2.208, 0.648, 5.329], [1.675, 9.194, 11.344], [5.35, 9.618, 11.848], [5.605, 7.118, 8.761], [8.058, 8.803, 11.388], [8.55, 1.705, 9.577], [8.962, 6.721, 6.276], [3.256, 5.765, 14.576], [8.94, 5.704, 7.556], [10.147, 10.12, 5.241], [2.197, 6.338, 11.026], [7.987, 1.631, 8.072], [7.657, 6.452, 5.306], [0.04, 3.918, 8.713], [5.44, 9.821, 7.203], [5.764, 9.775, 5.596], [8.961, 4.293, 8.353], [2.528, 9.564, 12.64], [6.458, 8.492, 11.445], [0.7, 1.522, 8.68], [3.611, 1.467, 5.677], [2.461, 5.691, 5.164], [6.781, 6.004, 12.953], [8.666, 0.412, 7.275], [8.098, 1.723, 11.139], [1.766, 6.825, 7.411], [0.74, 10.428, 8.837], [6.324, 6.992, 7.35], [7.865, 4.368, 9.539], [3.799, 3.021, 10.853], [6.371, 1.542, 8.145], [6.106, 6.777, 5.744], [9.098, 0.597, 11.768], [8.414, 3.063, 7.423], [5.112, 5.533, 5.341], [1.76, 10.273, 10.132], [1.471, 6.856, 5.802], [6.206, 8.061, 9.909], [9.881, 9.722, 9.503], [4.819, 0.511, 5.001], [1.1, 5.731, 11.989], [8.879, 8.308, 6.681], [5.285, 3.435, 10.372], [3.632, 4.993, 7.388], [3.628, 3.132, 5.355], [1.903, 7.843, 10.548], [0.571, 2.716, 11.202], [9.37, 9.684, 11.054], [6.222, 7.518, 12.707], [1.202, 9.896, 5.747], [1.726, 8.403, 5.268], [6.408, 4.607, 10.183], [1.096, 9.805, 7.352], [4.09, 7.516, 8.431], [7.354, 10.024, 5.268], [6.606, 1.107, 11.075], [2.634, 2.976, 9.744], [0.946, 2.828, 9.644], [10.402, 6.494, 5.534], [5.207, 8.742, 22.96], [10.464, 8.737, 22.972], [6.354, -0.011, 23.394], [4.182, 8.823, 19.229], [2.929, 3.537, 19.746], [1.428, 1.737, 21.575], [3.332, 5.564, 17.479], [6.68, 5.241, 21.575], [6.35, 3.492, 23.389], [5.381, 7.197, 19.26], [5.203, 5.238, 22.959], [9.21, 1.737, 21.389], [6.703, 0.056, 18.16], [2.545, -0.011, 21.857], [5.274, 0.103, 19.552], [1.779, 6.964, 17.657], [8.937, 10.118, 15.203], [9.459, 4.879, 19.385], [1.431, 8.738, 21.577], [9.205, 5.24, 21.388], [10.543, 0.072, 19.56], [10.614, 5.814, 17.893], [5.364, 1.615, 17.38], [2.54, 6.988, 21.853], [6.78, 3.371, 17.738], [3.991, 1.874, 19.296], [6.262, 3.716, 15.899], [3.914, -0.006, 23.332], [1.432, -0.186, 18.145], [1.107, 6.983, 23.387], [4.297, 5.283, 19.254], [6.35, 6.989, 23.39], [5.331, 3.409, 19.215], [7.904, 1.656, 17.791], [9.168, -0.011, 23.35], [6.564, 7.311, 17.445], [5.205, 1.738, 22.962], [2.721, -0.018, 19.721], [3.953, 5.235, 21.37], [7.892, 8.94, 17.851], [2.541, 3.487, 21.855], [3.959, 8.75, 21.372], [3.936, 0.519, 14.997], [6.685, 8.742, 21.58], [9.436, 1.726, 19.196], [10.591, 3.306, 19.411], [3.91, 3.49, 23.328], [10.462, 1.734, 22.972], [1.425, 5.236, 21.572], [8.476, 6.912, 19.632], [9.165, 6.989, 23.345], [7.795, 3.489, 21.871], [1.107, 3.486, 23.389], [5.46, 6.986, 15.837], [3.958, 1.736, 21.371], [8.118, 3.029, 11.982], [3.911, 6.991, 23.322], [8.017, 0.009, 19.774], [9.247, 8.791, 19.306], [2.875, 8.825, 17.631], [10.459, 5.235, 22.971], [8.241, 6.061, 13.561], [9.164, 3.488, 23.345], [9.214, 8.746, 21.389], [4.767, 5.032, 15.9], [1.111, -0.014, 23.392], [8.39, 6.91, 16.388], [7.8, -0.01, 21.874], [10.533, 1.045, 17.253], [6.684, 1.739, 21.581], [7.795, 6.99, 21.872], [1.531, 7.483, 15.8], [5.425, 9.079, 17.456], [2.78, 6.993, 19.638], [9.911, 8.016, 14.577], [9.923, 4.174, 12.972], [1.196, 10.246, 15.181], [2.848, 1.351, 17.569], [3.99, 1.726, 16.231], [3.368, 3.769, 12.27], [10.355, 5.333, 15.106], [10.498, 2.122, 14.458], [3.585, 3.26, 15.552], [10.214, 0.738, 15.513], [9.443, 5.514, 16.504], [2.129, 1.41, 13.44], [3.589, 8.541, 15.03], [8.009, 3.483, 19.732], [3.662, 6.489, 11.807], [5.914, 5.336, 17.8], [5.548, 5.158, 13.668], [8.617, 4.34, 17.484], [10.903, 8.49, 18.222], [3.853, 5.294, 13.035]]}, "run_times": ["melt and quench of 2 cells with the learned potential PET-MAD, 64 runs (166 atoms): 2,563 to 6,130 s each on 4 vCPUs (AMD EPYC, Intel Xeon).", "r²SCAN relaxation, 128 runs (166 atoms): 280 to 3,673 s each on 16 vCPUs (AMD EPYC, Intel Xeon).", "HSE06 single point, 4 runs (166 atoms): 729 to 1,142 s each on 16 vCPUs (AMD EPYC)."]}